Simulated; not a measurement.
{"step": "ZrCp2Cl2* + Al(N(CH3)2)2* → ZrCp2Cl* + Al(N(CH3)2)2Cl*", "abbreviations": {"Cp": "cyclopentadienyl, C5H5"}, "face": "D0₂₃-ZrAl₃(110)", "about": "Part of a network of reactions for the thermal atomic layer deposition of ZrAl3 on itself. The slab was cut from the crystal at rev-vdW-DF2's lattice (a = 4.007, c = 17.296 Å), and is 8.6 Å thick, with its lowest 57% of atoms held and Al outermost. In rev-vdW-DF2 it had the lowest surface energy of 26 endings of 5 low-index faces that aren't polar, each in its smallest cell, at chemical potentials midway between those of the film's equilibria with its two neighbouring solids. In rev-vdW-DF2's tests of this slab with Cl, CO and an adatom, a finer k-mesh than the energies' moved an energy of adsorption by up to 0.03 eV (1.9%), a wider cell (where the site was the same) by 0.01 eV (0.7%), and more held layers by 0.05 eV (3.6%), where the percentages are of those energies' mean size. The film is taken to be this form of the crystal, though it may grow in another, or be amorphous.", "method": "Plane-wave PAW DFT in our DFT code. rev-vdW-DF2 made the structures and vibrations, from starts that learned potentials proposed, and r²SCAN+rVV10, optB88-vdW and RPBE are single points on those structures. optB88-vdW is close kin to rev-vdW-DF2, so their agreement shows little, and RPBE has no dispersion, so it binds large fragments too weakly. A star marks what is adsorbed. Each fragment is alone in its cell on a clean face, where a film that grows is crowded and rough. Energies are electronic, with no zero-point energy unless they say so. The slab is Al110Zr30, with its lowest 80 atoms held, in a cell of 2.45 nm² by 30 Å, with a dipole correction. Its k-mesh is 2×2 shifted for structures and 2×2 shifted for energies, which are extrapolated from a Gaussian smearing of 0.2 eV. Each energy had a search for lower electronic states. rev-vdW-DF2's also tested for a magnet, and the other methods have spin only where it found one. Wavenumbers are with the slab held still, so by the reduced mass the stretch of a bond to one of its atoms is too low, by up to about half where that atom is much the lighter. Reactants and products are each at their lowest found, and apart, from runs that aren't among those timed here. For a metal complex that any cycle doses, a whole silane, H2, O2, O3 and N2O, that is only among the forms in which it lands from the gas. Atoms count as bonded within 1.22 times the sum of their covalent radii plus 0.1 Å, and hollows of different stacking aren't told apart.", "search": "The learned potential PET-MAD began 36 scans and 80 guesses with the bonds half made, and refined the lowest, which it also tried at 24 other places. Another learned potential climbed from 32 copies of the lowest tops. DFT tried 3 of the lowest paths, and a lower one may exist. Moves between sites and conformers are taken to be faster than the step. One calculator jumped between all these structures, which is the likely cause of any warning on its trajectory's energy.", "known_errors": ["Against 15 barriers of small molecules on Ru, Rh, Ir and NiAl, derived from measurements (three are those of functionals that match molecular beams, one of them RPBE), the mean absolute error was 0.41 eV (46% of the mean size) in rev-vdW-DF2, 0.50 (55%) in r²SCAN+rVV10, 0.35 (39%) in optB88-vdW and 0.16 (18%) in RPBE. On average rev-vdW-DF2 put the 7 from the gas 0.56 eV (77%) too low, the 5 splittings on the surface 0.29 eV (31%) too low and the 3 recombinations 0.28 eV (22%) too high. In rev-vdW-DF2, 29 differences between them of over 0.2 eV (0.87 on average) were 58% off, and 86% had the right sign. So rev-vdW-DF2 missed our pass mark (0.2 eV and 25%, with differences under 50% off and 85% right in sign). RPBE met it. Trends between faces are barely tested. No measured case had a halogen, a precursor or a large ligand, or was on Mo or a silicide.", "In all 26 whole reactions that were checked against tabulated enthalpies (of metal halides, carbonyls and RuO₄), all four methods put the way from the gaseous precursor to the film too far uphill, by a mean 1.6 to 1.9 eV a molecule (47% to 57% of the mean size). Their spread doesn't show this error, and how it's shared among the steps is unknown.", "A random 162 steps were searched again on PET-MAD alone, about three times as hard and from another seed. In rev-vdW-DF2 its top was over 0.1 eV lower (about 14% of a typical barrier) in 24, and that much higher in 11. Only 10 of the lower ones were converged saddles that lead to the products, and those were at most 0.5 eV lower.", "As a test of the program alone, VASP made r²SCAN+rVV10 single points on the same structures for 1099 steps of smaller fragments without spin. Its barriers differed from our DFT code's by a mean 0.004 eV (0.6% of their mean size), and by at most 0.03."], "outcome": "The top is a saddle that was converged on DFT's forces, with a negative curvature along its mode. DFT relaxations from its two sides gave the structures before and after it. Those could stop at 0.05 eV/Å, so either may be a shelf and no true minimum.", "top_above_the_reactants_eV": {"rev-vdW-DF2": 0.52, "r²SCAN+rVV10": 0.6, "optB88-vdW": 0.49, "RPBE": 1.15, "range": "0.66 eV, 96% of their mean size (0.11 eV without RPBE)"}, "reaction_energy_eV": {"rev-vdW-DF2": -0.62, "r²SCAN+rVV10": -0.62, "optB88-vdW": -0.64, "RPBE": -0.2, "range": "0.44 eV, 85% of their mean size (0.02 eV without RPBE)", "signs": "agree"}, "rates": {"about": "By transition-state theory, at kT/h over the highest in free energy of the top and the two sides, with no tunnelling, diffusion or count of equivalent paths. Where two fragments meet, a constant is per site, and is to be multiplied by both coverages. The adsorbate's atoms vibrate harmonically on a rigid slab, with imaginary modes and those under 50 cm⁻¹ raised to that, which understates the entropy of what is loosely bound.", "°C": [200, 300, 400], "forward": {"rev-vdW-DF2_zero_point_change_to_the_top_eV": 0.02, "rev-vdW-DF2_prefactor_over_the_top_at_300_°C_per_s": "2.9e+11", "log10_rate_constant_per_s": {"rev-vdW-DF2": [5.7, 6.7, 7.4], "r²SCAN+rVV10": [4.9, 6.0, 6.8], "optB88-vdW": [6.0, 6.9, 7.6], "RPBE": [-1.0, 1.2, 2.7], "range": [7.0, 5.7, 4.9], "range_without_RPBE": [1.1, 0.9, 0.8]}}, "backward": {"rev-vdW-DF2_zero_point_change_to_the_top_eV": -0.01, "rev-vdW-DF2_prefactor_over_the_top_at_300_°C_per_s": "1.5e+12", "log10_rate_constant_per_s": {"rev-vdW-DF2": [0.1, 2.2, 3.7], "r²SCAN+rVV10": [-0.7, 1.5, 3.1], "optB88-vdW": [0.1, 2.3, 3.8], "RPBE": [-2.1, 0.4, 2.2], "range": [2.2, 1.9, 1.6], "range_without_RPBE": [0.8, 0.8, 0.7]}}}, "in_rev-vdW-DF2": {"apart": {"ZrCp2Cl2*": "Cl to 1 Al (×2)", "Al(N(CH3)2)2*": "Al to 4 Al and 1 Zr; N to 1 Al (×2)", "Al(N(CH3)2)2Cl*": "Al to 2 Al and 1 Zr; N to 1 Al (×2)", "ZrCp2Cl*": "Zr to 1 Al; Cl to 1 Al"}, "along_the_path": {"before": {"eV_against_the_top_on_the_structures_mesh": -0.47, "parting_Zr1–Cl22_Å": 2.55, "forming_Cl22–Al24_Å": 4.82, "bonded": "Cl to 1 Al (×2); Al to 4 Al and 1 Zr; N to 1 Al (×2)"}, "top": {"eV_against_the_top_on_the_structures_mesh": 0.0, "parting_Zr1–Cl22_Å": 2.69, "forming_Cl22–Al24_Å": 3.53, "bonded": "Zr to 1 Al; Cl to 1 Al (×2); Al to 4 Al and 1 Zr; N to 1 Al (×2)"}, "after": {"eV_against_the_top_on_the_structures_mesh": -0.51, "parting_Zr1–Cl22_Å": 4.08, "forming_Cl22–Al24_Å": 2.33, "bonded": "Zr to 2 Al; Cl to 1 Al (×2); Al to 3 Al and 1 Zr; N to 1 Al (×2)"}}, "at_the_top": {"bonds_to_the_slab_Å": {"Zr1–Al(s)": [3.33], "Cl22–Al(s)": [2.64], "Cl23–Al(s)": [2.34], "Al24–Zr(s)": [2.68], "Al24–Al(s)": [2.81, 2.81, 2.92, 2.95], "N29–Al(s)": [2.12], "N38–Al(s)": [2.15]}, "own_bonds_Å": {"Zr1–C2": 2.5, "Zr1–C4": 2.54, "C2–C4": 1.42, "Zr1–C6": 2.54, "C4–C6": 1.41, "Zr1–C8": 2.5, "C6–C8": 1.43, "Zr1–C10": 2.5, "C2–C10": 1.42, "C8–C10": 1.42, "Zr1–C12": 2.53, "Zr1–C14": 2.58, "C12–C14": 1.42, "Zr1–C16": 2.54, "C14–C16": 1.41, "Zr1–C18": 2.49, "C16–C18": 1.43, "Zr1–C20": 2.5, "C12–C20": 1.42, "C18–C20": 1.42, "Zr1–Cl22": 2.69, "Zr1–Cl23": 2.63, "Al24–N29": 1.97, "C25–N29": 1.48, "N29–C30": 1.47, "Al24–N38": 1.96, "C34–N38": 1.48, "N38–C39": 1.48}, "bader_charge_e": -1.38, "bader_charges_e": {"Zr1": 1.82, "C2": -0.15, "C4": -0.13, "C6": -0.14, "C8": -0.16, "C10": -0.14, "C12": -0.15, "C14": -0.11, "C16": -0.16, "C18": -0.16, "C20": -0.14, "Cl22": -0.8, "Cl23": -0.81, "Al24": 1.09, "C25": 0.29, "N29": -1.5, "C30": 0.3, "C34": 0.3, "N38": -1.48, "C39": 0.28}, "work_function_eV": {"clean": 4.21, "with_it": 3.27}, "d_band_centre_of_the_bonded_atoms_when_clean_eV": 1.24, "largest_move_of_a_slab_atom_Å": 0.23, "wavenumbers_cm-1": "20i 38 42 51 59 65 75 85 91 104 112 117 131 141 150 154 164 167 172 184 188 196 202 216 233 237 248 255 260 269 272 281 293 296 320 331 342 365 399 418 499 532 589 597 600 601 774 786 790 796 797 812 828 830 831 834 872 884 891 892 902 911 998 1001 1011 1017 1019 1030 1051 1053 1059 1060 1072 1077 1092 1106 1125 1127 1132 1138 1204 1211 1245 1251 1356 1359 1364 1367 1384 1388 1410 1411 1414 1416 1420 1425 1429 1432 1432 1435 1437 1439 1452 1455 2882 2884 2890 2892 2935 2939 2943 2946 2954 2971 3028 3049 3106 3114 3130 3134 3138 3143 3150 3154 3162 3172", "structure_Å": "Zr1 0.00 0.00 3.29; C2 -1.78 -1.42 4.33; H3 -2.71 -0.95 4.63; C4 -1.52 -2.03 3.06; H5 -2.19 -2.05 2.21; C6 -0.20 -2.52 3.07; H7 0.31 -3.00 2.24; C8 0.38 -2.23 4.35; H9 1.39 -2.49 4.66; C10 -0.61 -1.57 5.13; H11 -0.51 -1.27 6.16; C12 -0.49 1.90 4.88; H13 -1.47 1.96 5.34; C14 -0.09 2.54 3.68; H15 -0.72 3.15 3.04; C16 1.25 2.20 3.41; H17 1.81 2.53 2.54; C18 1.71 1.36 4.48; H19 2.70 0.94 4.58; C20 0.64 1.19 5.39; H21 0.69 0.64 6.32; Cl22 2.37 -0.81 2.30; Cl23 -2.24 0.95 2.28; Al24 5.68 -0.41 1.13; C25 6.92 1.87 2.52; H26 7.00 1.47 3.54; H27 6.95 2.97 2.57; H28 7.81 1.54 1.95; N29 5.67 1.41 1.87; C30 4.54 1.87 2.70; H31 3.60 1.52 2.26; H32 4.53 2.97 2.77; H33 4.63 1.46 3.73; C34 5.18 -2.63 3.14; H35 4.15 -2.68 2.78; H36 5.51 -3.65 3.39; H37 5.21 -2.01 4.05; N38 6.06 -2.07 2.09; C39 7.46 -2.12 2.58; H40 7.57 -1.53 3.51; H41 7.75 -3.17 2.80; H42 8.15 -1.73 1.82; Al(s) 0.73 -0.09 0.04; Al(s) 3.26 -1.63 -0.04; Al(s) -1.65 1.30 0.04; Zr(s) 5.53 -0.60 -1.54; Al(s) 5.73 -3.06 0.21; Al(s) 5.47 2.10 -0.13; Al(s) 7.97 0.51 -0.42"}}, "notes": ["ZrCp2Cl2* is taken as it lands from the gas, with no full bond from its Zr to the slab. A form with one may be much lower, and may be the one in which it lands on another face.", "Whatever has over nine atoms other than H is in a wider cell than the rest. Each energy is taken against its own cell's clean slab."], "run_times": ["a search for a fragment's poses with the learned potential PET-MAD (163 atoms): 2,046 s on 16 vCPUs (AMD EPYC).", "a search for a step's saddles with the learned potential PET-MAD (182 atoms): 9,223 s on 16 vCPUs (Intel Xeon).", "a run of our DFT code that needed more memory, 6 runs (182 atoms): 764 to 7,805 s each on 16 vCPUs (AMD EPYC, Intel Xeon).", "rev-vdW-DF2 search for a saddle and its ends in our DFT code, with the learned potential PET-MAD choosing the steps (182 atoms): 3,232 s on 32 vCPUs (AMD EPYC).", "rev-vdW-DF2 relaxation of a slab in our DFT code (140 atoms): 65 s on 16 vCPUs (AMD EPYC).", "rev-vdW-DF2 single point on a slab in our DFT code, with a search for lower electronic states, 3 runs (140 to 182 atoms): 97 to 773 s each on 16 vCPUs (Intel Xeon).", "r²SCAN+rVV10 single point on a slab in our DFT code, with a search for lower electronic states, 2 runs (140 to 182 atoms): 175 to 686 s each on 16 vCPUs (AMD EPYC, Intel Xeon).", "optB88-vdW single point on a slab in our DFT code, with a search for lower electronic states, 2 runs (140 to 182 atoms): 56 to 91 s each on 16 vCPUs (AMD EPYC).", "RPBE single point on a slab in our DFT code, with a search for lower electronic states, 2 runs (140 to 182 atoms): 41 to 96 s each on 16 vCPUs (AMD EPYC, Intel Xeon).", "searches for saddles and their ends with a learned potential, and not DFT (182 atoms): 13 s on one shared H100.", "rev-vdW-DF2 search for a saddle and its ends in our DFT code, with the learned potential PET-MAD choosing the steps (182 atoms): 446 s on 16 vCPUs (AMD EPYC).", "rev-vdW-DF2 force constants of an adsorbate by finite differences in our DFT code, 2 runs (182 atoms): 3,735 to 5,450 s each on 16 vCPUs (Intel Xeon).", "rev-vdW-DF2 force constants of an adsorbate by finite differences in our DFT code, 5 runs (182 atoms): 1,406 to 2,605 s each on 32 vCPUs (AMD EPYC, Intel Xeon)."]}